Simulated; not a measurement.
{"formula": "TlCaHfF7", "space_group": "Cmcm", "property": "spin–orbit splittings at the band edges", "method": {"name": "r²SCAN with spin–orbit coupling", "program": "dft", "known_error": "In our tests on 11 semiconductors with no atom heavier than tellurium, r²SCAN's split-off energies were typically 5% under the measured ones (in Carrier and Wei, arXiv:cond-mat/0403409), while its gaps are usually too narrow, and its spin splittings have had only one test against measurement (Sakano et al., arXiv:1205.3005)."}, "notes": ["The bands, and so the gap, were made self-consistent with spin–orbit coupling, with no atom moved.", "The crystal has an inversion, which with time reversal keeps every level twofold, so no band's spins are split.", "Coordinates of k are in the reciprocal axes of the conventional cell.", "The remaining notes are on the crystal's structure and ground state.", "The gap of a halide in r²SCAN is typically 25 to 35% too narrow, by our tests.", "With spin–orbit coupling a gap in r²SCAN is usually too narrow, so it needn't be nearer the real one than the gap without."], "structure": {"cell": {"a": 6.876, "b": 11.097, "c": 8.507}, "sites": [["Tl", "4a", 0, 0, 0], ["Ca", "4c", 0, 0.3101, 0.25], ["Hf", "4c", 0, 0.6952, 0.25], ["F", "4c", 0, 0.5126, 0.25], ["F", "8f", 0, 0.2955, 0.5142], ["F", "8g", 0.1751, 0.8499, 0.25], ["F", "8g", 0.2078, 0.1435, 0.25]], "relaxed_in": "r²SCAN", "starting_structure": "a calculated one from the Materials Project"}, "values": {"r²SCAN_gap_without_the_coupling_eV": 5.92, "r²SCAN_gap_with_the_coupling_eV": 5.6, "valence_top_at": "zone-boundary point k = (0, 1, 0)", "conduction_bottom_at": "zone-boundary point k = (0.5, 0.5, 0)", "valence_spin_splitting_meV": 0, "valence_spin_splitting_coefficient_α_eV_Å": 0, "conduction_spin_splitting_meV": 0, "conduction_spin_splitting_coefficient_α_eV_Å": 0}, "ground_state": {"method": "r²SCAN", "program": "dft", "energy_above_hull_meV_per_atom": 0, "magnetic_order": "none"}, "notes_on_the_results": {"notes": ["Without the coupling, neither edge is a threefold level that lies clear of the other bands, so no split-off energy is given."]}, "run_times": {"this_property": ["r²SCAN+SOC single point with band energies (20 atoms, 36 k-points, with a search for the band edges over many further k-points): 20 s on 16 vCPUs (Intel Xeon)."]}}